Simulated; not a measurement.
{"formula": "Fe3Co5", "space_group": "Im-3m", "property": "Bader charges", "method": {"name": "r²SCAN, with Bader's analysis of the density", "program": "our DFT code", "known_error": "In our tests on over 100 crystals, our DFT code's and VASP's mean charges of an element differed by 0.01 e in the median, and by about 0.3 e at most, in perchlorates, where our DFT code's match a calculation with all the electrons."}, "notes": ["Sites are numbered by element in the order of the structure's list, and are given only where an element's atoms differ by 0.05 e or more.", "A Bader charge is not an oxidation state: in a salt it's usually smaller, and in an alloy it also counts how the atoms share the space.", "Our own script averages the atoms' charges, and gives any maximum of the density on a bond between two like atoms of a non-metal or metalloid to those atoms.", "Electrons between the atoms, as in an electride, count as an atom's unless the density has a maximum there.", "The remaining notes are on the crystal's structure and ground state.", "r²SCAN puts the magnetic metals Cr, Fe and Co too low in energy beside many of their compounds, so one that has been made can seem unstable, most of all where that element is among its competing phases.", "r²SCAN can give a metal moments that are too large, or that the real one lacks, and can choose the wrong order."], "structure": {"cell": {"a": 5.654}, "sites": [["Fe", "6b", 0, 0.5, 0.5], ["Co", "2a", 0, 0, 0], ["Co", "8c", 0.25, 0.25, 0.25]], "relaxed_in": "r²SCAN", "starting_structure": "a calculated one from the Alexandria database"}, "values": {"mean_charges_e": {"Fe": 0.26, "Co": -0.16}, "charges_of_unlike_sites_e": {"Co1": -0.02, "Co2": -0.19}, "mean_basin_volumes_Å3": {"Fe": 10.8, "Co": 11.6}}, "ground_state": {"method": "r²SCAN", "program": "our DFT code", "energy_above_hull_meV_per_atom": 12, "magnetic_order": "ferromagnetic"}, "run_times": {"this_property": ["Our DFT code, r²SCAN single point with Bader charges (8 atoms, 10×10×10 k-mesh, spin-polarised): 47 s on 4 vCPUs (AMD EPYC)."]}}